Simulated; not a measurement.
{"formula": "Sr2Ga2O5", "space_group": "Pbca", "property": "relaxed structure and formation energy", "method": {"name": "r²SCAN", "program": "dft", "known_error": "On oxides and halides in our tests, it missed measured formation enthalpies by 0.07 eV per atom and volumes by 1% on average. Its competing phases and elements may have used any of our builds. Put on one zero, their energies agreed within 0.13 meV per atom in nine of ten, but about one magnetic run in fifty ended in another state."}, "notes": ["A learned potential took the relaxation's first steps, and DFT finished it. No distortion of lower symmetry was looked for, except any that an order of spins or orbitals brings, so the crystal may be unstable against one.", "The hull is built from a list of measured and predicted phases of these elements, in the same method. Most of those were relaxed by a learned potential and then loosely by DFT, which in a few left the potential's cell as it was.", "A label such as Sr1 counts that element's sites, in the structure's order.", "The measured crystal that matches it was made under high pressure, and may be only metastable at normal pressure.", "The formation energy is relative to fcc Sr (ferromagnetic in r²SCAN, unlike the real metal; the moments lower that metal by about 8 meV per Sr atom), α-Ga and O₂ molecules.", "Our list of phases has no other structure of this formula, so none was compared.", "The gap in r²SCAN is typically 20 to 30% too narrow, by our tests."], "values": {"formation_energy_eV_per_atom": -2.596, "energy_above_hull_meV_per_atom": 0, "cohesive_energy_eV_per_atom": 5.2, "band_gap_eV": 3.75, "gap_is_direct": true, "least_direct_gap_eV": 3.75, "density_g_per_cm3": 5.08, "volume_Å3_per_atom": 14.32, "magnetic_order": "none", "dimensions_of_bonding": 3, "is_polar": false, "nearest_neighbours_Å": {"Ga–O": 1.82, "Sr–O": 2.47}, "neighbours": {"Sr1": "7 O at 2.47 to 2.93 Å", "Sr2": "7 O at 2.48 to 2.65 Å [distorted SrO₇ pentagonal bipyramid; 1 more O at 3.42 Å]", "Ga1 and Ga2": "4 O at 1.82 to 1.89 Å [GaO₄ tetrahedron, angles 95 to 119°]", "O1 and O5": "1 Ga at 1.82 to 1.83 Å and 4 Sr at 2.47 to 2.69 Å", "O2 and O3": "2 Ga at 1.84 to 1.88 Å (117 to 125° apart) and 2 Sr at 2.56 to 2.63 Å", "O4": "2 Ga at 1.84 and 1.89 Å (125° apart) and 2 Sr at 2.54 and 2.93 Å"}, "shortest_distances_of_other_pairs_Å": {"Ga–Ga": 3.2, "Sr–Ga": 3.3, "Sr–Sr": 3.36}, "lowest_mixture_of_other_formulas": [{"formula": "Sr3Ga4O9", "space_group": "P-1", "share_of_atoms": 0.711, "formation_energy_eV_per_atom": -2.548, "structure_is_from": "the Materials Project"}, {"formula": "Sr4Ga2O7", "space_group": "P2_1/c", "share_of_atoms": 0.289, "formation_energy_eV_per_atom": -2.713, "structure_is_by_analogy": true}], "energy_above_that_mixture_meV_per_atom": -1}, "structure": {"cell": {"a": 9.647, "b": 10.71, "c": 9.982}, "sites": [["Sr", "8c", 0.0061, 0.2489, 0.0056], ["Sr", "8c", 0.2487, 0.2275, 0.2458], ["Ga", "8c", 0.0378, 0.0303, 0.7361], ["Ga", "8c", 0.2329, 0.5046, 0.9659], ["O", "8c", 0.0106, 0.6925, 0.7334], ["O", "8c", 0.0903, 0.0617, 0.3588], ["O", "8c", 0.1086, 0.5606, 0.3808], ["O", "8c", 0.1927, 0.068, 0.628], ["O", "8c", 0.2434, 0.6742, 0.9869]], "relaxed_in": "r²SCAN", "before_relaxation": {"source": "a measured one from the Crystallography Open Database", "space_group": "Pbca", "cell": {"a": 9.601, "b": 10.67, "c": 10.002}, "sites": [["Sr", "8c", 0.0044, 0.2444, 0.0035], ["Sr", "8c", 0.2484, 0.2255, 0.2454], ["Ga", "8c", 0.039, 0.0308, 0.7336], ["Ga", "8c", 0.2327, 0.5057, 0.9665], ["O", "8c", 0.009, 0.6939, 0.7374], ["O", "8c", 0.0891, 0.0618, 0.3622], ["O", "8c", 0.1081, 0.558, 0.3805], ["O", "8c", 0.1986, 0.0637, 0.6306], ["O", "8c", 0.2434, 0.6758, 0.9866]]}}, "measured": ["Measured at 298 K: a = 9.601 Å, b = 10.670 Å and c = 10.002 Å (Kahlenberg et al., Journal of Solid State Chemistry, 2015; COD 1561867). That crystal was made under high pressure. The relaxed volume is 0.7% larger. In the measured cell, the relaxed fractional coordinates put every atom within 0.08 Å of its measured place."], "notes_on_the_results": {"notes": ["Through its 7 O, each Sr shares faces with 3 Sr, edges with 1 Sr and 2 Ga, and corners with 4 Sr and 6 Ga. Through its 4 O, each Ga shares edges with 2 Sr, and corners with 6 Sr and 3 Ga (Ga–O–Ga 117 to 125°).", "The relaxed crystal is itself among the listed phases, one from the Materials Project, and the Materials Project or the COD lists a sample in its space group.", "No moments survive from a start with parallel spins.", "The band gap is direct, at Γ."]}, "run_times": {"relaxation_and_ground_state": ["The learned potential PET-MAD, first guess at the structure, which DFT may not use (72 atoms): 18 s on 4 vCPUs (AMD EPYC).", "r²SCAN single point, 2 runs (72 atoms): 25 s (36 k-points) and 33 s (3×3×3 k-mesh, spin-polarised) on 16 vCPUs (AMD EPYC).", "r²SCAN relaxation (72 atoms, 3×3×3 k-mesh, 4 steps): 33 s on 16 vCPUs (AMD EPYC).", "r²SCAN single point with band energies, 2 runs (72 atoms, 3×3×3 k-mesh): 28 s (bands at 4 k-points) and 65 s (bands at 46 k-points) on 16 vCPUs (AMD EPYC).", "Together these used 50 vCPU-minutes."]}}